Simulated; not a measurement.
{"formula": "Ba2Ge", "space_group": "Fm-3m", "property": "band gap", "method": {"name": "HSE06, without phonons or spin–orbit coupling, but for the values that name the coupling", "program": "dft", "known_error": "In our tests on 27 semiconductors to which it gave under 1 eV, HSE06 missed the measured gap by 0.2 eV on average."}, "notes": ["The change that spin–orbit coupling makes to the gap is from HSE06 made self-consistent with it."], "structure": {"cell": {"a": 8.019}, "sites": [["Ba", "8c", 0.25, 0.25, 0.25], ["Ge", "4a", 0, 0, 0]], "relaxed_in": "r²SCAN", "starting_structure": "a calculated one from the Alexandria database"}, "values": {"band_gap_eV": 0.35, "gap_type": "direct", "valence_top_at": "X", "conduction_bottom_at": "X", "least_direct_gap_eV": 0.35, "band_gap_with_spin_orbit_eV": 0.33, "least_direct_gap_with_spin_orbit_eV": 0.33}, "ground_state": {"method": "r²SCAN", "program": "dft", "energy_above_hull_meV_per_atom": 37, "band_gap_eV": 0.17, "magnetic_order": "none"}, "notes_on_the_results": {"notes": ["The remaining notes are on the crystal's structure and ground state.", "The crystal lies 37 meV per atom above another structure of this formula, a measured one (COD 7222934) in space group Pnma."]}, "run_times": {"this_property": ["HSE06 single point with band energies, 2 runs (3 atoms, 5×5×5 k-mesh): 5 s (bands at 2 k-points) and 8 s (bands at 3 k-points) on 16 vCPUs (Intel Xeon).", "r²SCAN+SOC single point with band energies (3 atoms, 5×5×5 k-mesh, with a search for the band edges over many further k-points): 6 s on 16 vCPUs (Intel Xeon).", "HSE06+SOC single point with band energies, 2 runs (3 atoms, 5×5×5 k-mesh): 33 s (bands at 1 k-point) and 46 s (bands at 3 k-points) on 16 vCPUs (Intel Xeon).", "Together these used 26 vCPU-minutes."]}}